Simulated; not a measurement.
{"formula": "EuYSi4N7", "space_group": "P6_3mc", "property": "phonon spectrum", "method": {"name": "harmonic phonons by finite displacements in r²SCAN", "program": "Our DFT code for the forces and phonopy 4.13 for the dynamical matrices, with our own scripts for the force constants, their interpolation and the sums", "known_error": "In our tests of r²SCAN, 11 of 136 crystals with a measured structure had an imaginary mode, and in 7 crystals whose lowest mode was at 20i to 73i cm⁻¹, VASP's lay within 9 cm⁻¹ of it. Those tests had phonopy's usual interpolation, and not this one, which hasn't been tested against measurement. It's least sure for the softest sound waves, which it can make too stiff or too soft, above all in layers, chains or molecules."}, "notes": ["The force constants are from frozen waves at 4 distinct wavevectors, on a superlattice that is at least 12 Å across.", "The LO–TO splitting is from Born charges and ε∞ found by perturbation theory in our DFT code with PBEsol+U, on the crystal as relaxed in PBEsol+U, with a U of 8.8 eV on Eu, so the longitudinal modes and the highest frequency are less sure than the rest.", "The optical frequencies at Γ are without the shift of the longitudinal modes.", "The zone's boundary is listed only where a wave doubles the cell.", "A negative frequency is an imaginary one.", "The remaining notes are on the crystal's structure and ground state.", "r²SCAN can make the volume of a compound of divalent Eu 5% too small.", "r²SCAN puts europium's filled 4f states too high, so the real gap may be much wider than r²SCAN's.", "r²SCAN can choose the wrong magnetic order, or give one to a crystal that really has none."], "caution": "Some of these results are doubtful; see the notes after them.", "values": {"has_imaginary_modes": true, "most_imaginary_frequency_cm-1": -92, "most_imaginary_at": "Γ", "highest_frequency_cm-1": 1062, "optical_frequencies_at_gamma_cm-1": [-92, 28, 58, 58, 74, 74, 81, 85, 132, 132, 173, 173, 186, 186, 212, 220, 220, 240, 250, 250, 288, 288, 291, 333, 333, 336, 338, 385, 385, 394, 394, 426, 433, 443, 443, 451, 451, 503, 503, 516, 522, 522, 544, 544, 572, 576, 576, 600, 637, 680, 711, 753, 753, 763, 763, 798, 806, 806, 810, 814, 814, 815, 877, 878, 889, 908, 908, 920, 920, 968, 968, 970, 970, 1000, 1057], "highest_longitudinal_frequency_at_gamma_cm-1": 1062, "frequencies_at_zone_boundary_cm-1": {"A": [-61, -61, 54, 54, 54, 54, 81, 81, 101, 101, 101, 101, 165, 165, 177, 177, 177, 177, 235, 235, 235, 235, 259, 259, 313, 313, 313, 313, 337, 337, 389, 389, 389, 389, 448, 448, 448, 448, 462, 462, 510, 510, 510, 510, 535, 535, 563, 563, 563, 563, 627, 627, 714, 714, 758, 758, 758, 758, 809, 809, 809, 809, 809, 809, 877, 877, 878, 878, 914, 914, 914, 914, 969, 969, 969, 969, 1060, 1060], "M": [-53, 36, 65, 67, 70, 77, 79, 109, 151, 152, 162, 164, 177, 177, 186, 198, 201, 219, 231, 249, 254, 260, 285, 298, 301, 318, 319, 345, 355, 362, 376, 381, 388, 393, 434, 436, 456, 473, 478, 482, 485, 493, 505, 510, 521, 551, 555, 570, 579, 582, 582, 613, 670, 721, 742, 748, 752, 761, 781, 787, 797, 802, 802, 806, 875, 888, 892, 904, 906, 916, 950, 964, 970, 971, 1002, 1019, 1019, 1030], "L": [28, 28, 65, 65, 81, 81, 92, 92, 142, 142, 150, 150, 185, 185, 187, 187, 219, 219, 237, 237, 253, 253, 301, 301, 317, 317, 330, 330, 350, 350, 376, 376, 387, 387, 432, 432, 478, 478, 478, 478, 494, 494, 501, 501, 538, 538, 568, 568, 575, 575, 597, 597, 693, 693, 747, 747, 754, 754, 788, 788, 799, 799, 801, 801, 890, 890, 891, 891, 911, 911, 956, 956, 970, 970, 1009, 1009, 1027, 1027]}, "dispersion_cm-1": {"(ζ, 0, 0)": {"ζ = 0": [-92, 0, 0, 0, 28, 58, 58, 74, 81, 85, 95, 132, 132, 173, 173, 186, 189, 212, 220, 233, 240, 250, 250, 288, 288, 291, 333, 336, 338, 343, 385, 385, 394, 426, 431, 433, 443, 443, 451, 451, 503, 510, 516, 522, 522, 544, 544, 572, 577, 597, 600, 637, 680, 711, 753, 754, 763, 763, 798, 806, 810, 814, 814, 815, 848, 877, 878, 889, 908, 908, 920, 958, 968, 968, 970, 1000, 1030, 1057], "ζ = 1/4*": [-34, -15, 56, 60, 66, 75, 79, 81, 104, 109, 145, 149, 161, 169, 181, 202, 206, 207, 232, 233, 243, 251, 256, 271, 293, 330, 332, 343, 344, 352, 378, 379, 388, 412, 433, 441, 452, 457, 463, 468, 484, 496, 508, 518, 539, 548, 556, 566, 579, 582, 607, 611, 675, 715, 747, 754, 758, 765, 787, 797, 798, 800, 810, 812, 867, 882, 884, 891, 907, 919, 934, 961, 969, 970, 986, 1006, 1027, 1044], "ζ = 1/2": [-53, 36, 65, 67, 70, 77, 79, 109, 151, 152, 162, 164, 177, 177, 186, 198, 201, 219, 231, 249, 254, 260, 285, 298, 301, 318, 319, 345, 355, 362, 376, 381, 388, 393, 434, 436, 456, 473, 478, 482, 485, 493, 505, 510, 521, 551, 555, 570, 579, 582, 582, 613, 670, 721, 742, 748, 752, 761, 781, 787, 797, 802, 802, 806, 875, 888, 892, 904, 906, 916, 950, 964, 970, 971, 1002, 1019, 1019, 1030]}, "(ζ, ζ, 0)": {"ζ = 0": [-92, 0, 0, 0, 28, 58, 58, 74, 81, 85, 95, 132, 132, 173, 173, 186, 189, 212, 220, 233, 240, 250, 250, 288, 288, 291, 333, 336, 338, 343, 385, 385, 394, 426, 431, 433, 443, 443, 451, 451, 503, 510, 516, 522, 522, 544, 544, 572, 577, 597, 600, 637, 680, 711, 753, 754, 763, 763, 798, 806, 810, 814, 814, 815, 848, 877, 878, 889, 908, 908, 920, 958, 968, 968, 970, 1000, 1030, 1057], "ζ = 1/3*": [-36, 50, 68, 68, 69, 72, 72, 142, 158, 158, 167, 167, 176, 178, 202, 202, 211, 218, 218, 239, 263, 263, 288, 288, 296, 330, 330, 355, 355, 358, 378, 378, 389, 402, 445, 445, 455, 455, 462, 462, 465, 497, 520, 520, 542, 560, 561, 561, 563, 563, 606, 606, 668, 714, 749, 749, 769, 769, 771, 779, 787, 796, 803, 803, 881, 881, 896, 896, 922, 922, 950, 958, 975, 975, 1009, 1009, 1016, 1025], "ζ = 1/2": [-53, 36, 65, 67, 70, 77, 79, 109, 151, 152, 162, 164, 177, 177, 186, 198, 201, 219, 231, 249, 254, 260, 285, 298, 301, 318, 319, 345, 355, 362, 376, 381, 388, 393, 434, 436, 456, 473, 478, 482, 485, 493, 505, 510, 521, 551, 555, 570, 579, 582, 582, 613, 670, 721, 742, 748, 752, 761, 781, 787, 797, 802, 802, 806, 875, 888, 892, 904, 906, 916, 950, 964, 970, 971, 1002, 1019, 1019, 1030]}, "(0, 0, ζ)": {"ζ = 0": [-92, 0, 0, 0, 28, 58, 58, 74, 74, 81, 104, 132, 132, 173, 173, 186, 186, 212, 220, 220, 250, 250, 261, 288, 288, 291, 333, 333, 336, 338, 385, 385, 394, 394, 426, 443, 443, 451, 451, 468, 503, 503, 516, 522, 522, 544, 544, 576, 577, 577, 607, 637, 711, 711, 753, 753, 763, 763, 806, 806, 810, 814, 814, 815, 860, 877, 878, 889, 908, 908, 920, 920, 968, 968, 970, 970, 1057, 1062], "ζ = 1/4*": [-84, -23, 37, 37, 57, 57, 63, 79, 79, 82, 116, 125, 125, 173, 173, 183, 183, 204, 224, 224, 246, 246, 259, 273, 296, 296, 327, 327, 337, 338, 387, 387, 393, 393, 442, 444, 444, 450, 450, 468, 505, 505, 518, 518, 520, 551, 551, 560, 573, 573, 616, 635, 712, 713, 755, 755, 761, 761, 807, 807, 809, 812, 813, 813, 866, 877, 878, 886, 910, 910, 918, 918, 969, 969, 970, 970, 1058, 1062], "ζ = 1/2": [-61, -61, 54, 54, 54, 54, 81, 81, 101, 101, 101, 101, 165, 165, 177, 177, 177, 177, 235, 235, 235, 235, 259, 259, 313, 313, 313, 313, 337, 337, 389, 389, 389, 389, 448, 448, 448, 448, 462, 462, 510, 510, 510, 510, 535, 535, 563, 563, 563, 563, 627, 627, 714, 714, 758, 758, 758, 758, 809, 809, 809, 809, 809, 809, 877, 877, 878, 878, 914, 914, 914, 914, 969, 969, 969, 969, 1060, 1060]}}, "density_of_states": {"bin_width_cm-1": 100, "percent_of_modes": [9, 10, 11, 12, 10, 11, 3, 10, 9, 9, 4], "percent_imaginary": 1.2}, "mean_frequency_cm-1": null, "zero_point_energy_meV_per_atom": null, "vibrational_entropy_J_per_K_mol_atoms": null, "isochoric_heat_capacity_J_per_K_mol_atoms": null}, "structure": {"cell": {"a": 6.009, "c": 9.809}, "sites": [["Eu", "2b", "1/3", "2/3", 0], ["Y", "2b", "1/3", "2/3", 0.3672], ["Si", "2a", 0, 0, 0.4431], ["Si", "6c", 0.1736, 0.8264, 0.6764], ["N", "2a", 0, 0, 0.2526], ["N", "6c", 0.1527, 0.8473, 0.5037], ["N", "6c", 0.4886, 0.5114, 0.7276]], "relaxed_in": "r²SCAN", "starting_structure": "a calculated one from the Materials Project"}, "ground_state": {"method": "r²SCAN", "program": "our DFT code", "energy_above_hull_meV_per_atom": 6, "magnetic_order": "ferromagnetic", "kind_of_order_is_decided_in_this_method": false}, "notes_on_the_results": {"notes": ["For the interpolation, each force constant, apart from the dipoles' part, which is summed by Ewald's method, is shared among its pair's periodic images, with weights that fall as the seventh power of their distance, and the shares are then adjusted to meet Born and Huang's conditions of rotational invariance and zero stress. That leaves the modes at the superlattice's own wavevectors as they were calculated.", "There are imaginary modes at 3 of the 4 wavevectors that were calculated. The lowest calculated mode is 92i cm⁻¹ at Γ. It has 87% of its kinetic energy on N and 13% on Si, and moves the atoms mostly perpendicular to c. N moves furthest. So the crystal would distort at 0 K, unless zero-point motion prevents it. Heat can make such a structure stable, which harmonic phonons can't show.", "The sums over the modes don't count as values, since they need every mode to be real. With every imaginary mode, which is 1.2% of all, taken as a real one of the same size, the sums over the zone give a mean frequency of 501 cm⁻¹, a zero-point energy of 93.1 meV per atom, and at 298 K an entropy of 15.9 and a heat capacity of 15.6 J/(K·mol of atoms). The lowest gap in the spectrum runs from 637 to 668 cm⁻¹.", "The forces are those of its calculated ferromagnetic order at 0 K.", "The dispersion's lines are in the reciprocal axes of the conventional cell, and run from Γ up to the wave that doubles the primitive cell. A point with * is interpolated, which is least sure for the lowest branches, and can make a real mode imaginary, or an imaginary one real. At ζ = 0 the longitudinal modes have their shift for that direction.", "The remaining notes are on the crystal's structure and ground state.", "The magnetic order is undecided, since the lowest states are too close to rank with confidence.", "The gap depends on the order: in r²SCAN and on the same k-points, another state, with opposed spins and no net moment, has a gap that is 0.07 eV wider."]}, "run_times": {"this_property": ["Our DFT code, r²SCAN single point, 79 runs (spin-polarised): from 35 s (26 atoms, 288 k-points) to 5.2 min (52 atoms, 144 k-points) on 16 vCPUs, summing to 3.9 h.", "Our DFT code, PBEsol+U single point, 2 runs (26 atoms, spin-polarised): 20 s (48 k-points) and 43 s (144 k-points) on 4 vCPUs (AMD EPYC).", "Our DFT code, PBEsol+U relaxation (26 atoms, 48 k-points, spin-polarised, 6 steps): 15 s on 16 vCPUs (AMD EPYC).", "Our DFT code, PBEsol+U single point with band energies, 2 runs (26 atoms, 144 k-points, spin-polarised): 21 s (bands at 18 k-points) and 26 s (bands at 48 k-points) on 16 vCPUs (AMD EPYC).", "Our DFT code, PBEsol+U DFPT permittivity and Born charges with their ground state (26 atoms, 75 k-points, further k-points of its own for the field's response, spin-polarised): 53 s on 16 vCPUs (AMD EPYC).", "phonopy, phonon spectrum and thermal properties from given force constants (26 atoms): 6 s on 4 vCPUs (AMD EPYC).", "phonopy, phonon spectrum and thermal properties from given force constants (26 atoms): 48 s on 1 vCPU (Intel Xeon).", "phonopy, phonon density of states from given force constants (26 atoms): 11 s on 1 vCPU (Intel Xeon).", "phonopy, phonon dispersion from given force constants (26 atoms): 1 s on 1 vCPU (Intel Xeon).", "Together these used 63 vCPU-hours."]}}